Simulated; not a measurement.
{"formula": "LaRhTeO6", "space_group": "P-31c", "property": "lattice thermal conductivity", "of": {"temperature_K": 300}, "method": {"name": "the phonons' Boltzmann equation with three-phonon, four-phonon and isotope scattering, and wave-like tunnelling between branches, on forces from r²SCAN", "program": "The DFT code, phono3py 4.13 and FourPhonon 1.3, with our own scripts for the force constants", "known_error": "In our test of r²SCAN near 300 K on 44 crystals that are bonded in three dimensions, it lay typically 13% above single crystals' measured values and 50% above polycrystals', and one in ten was off by a factor of 2."}, "notes": ["The crystal is taken as perfectly ordered, and any mixing of its elements on one kind of site, as in a solid solution, would usually lower the conductivity, and greatly if their masses differ widely.", "The conductivity is a mean over directions, for the perfect lattice as it is at 0 K, whether or not that survives to this temperature.", "The force constants were fitted to the forces in 78 randomly displaced supercells, with Born charges found by perturbation theory with r²SCAN.", "The strongest bonds set the cubic forces' share, which says little of a loosely held atom.", "The carriers' medians are weighted by the heat that each mode carries, and that of the free path needn't be the product of the other two. These medians follow whichever modes still carry the heat, so more scattering can raise them.", "Branches are counted from the lowest at each wavevector.", "The phonons' mesh has 405 wavevectors, and a listed mode's share of the heat is that of all its equivalent wavevectors together. The modes nearest Γ also stand for the longer waves that the mesh misses, so their shares, and those of the lowest frequencies, depend on the mesh.", "Tunnelling between branches is in the conductivity, and is left out of the shares of the heat and of the medians.", "Wavevectors q are in the reciprocal axes of the conventional cell.", "The values leave out spin–orbit coupling.", "The remaining notes are on the crystal's structure and ground state.", "In our tests on compounds of Rh, Ir, Pd, Pt or Au with oxygen or a halogen, the gap in r²SCAN was typically 30 to 50% narrower than HSE06's, which may itself be too wide."], "structure": {"cell": {"a": 5.238, "c": 10.396}, "sites": [["La", "2b", 0, 0, 0], ["Rh", "2c", "1/3", "2/3", 0.25], ["Te", "2d", "2/3", "1/3", 0.25], ["O", "12i", 0.0135, 0.3723, 0.6457]], "relaxed_in": "r²SCAN", "starting_structure": "a calculated one from the Alexandria database"}, "values": {"conductivity_W_per_m_K": 8.0, "conductivity_by_axis_W_per_m_K": {"a": 8.9, "b": 8.9, "c": 6.1}, "isotopically_pure_conductivity_W_per_m_K": 8.0, "conductivity_in_100_nm_grains_W_per_m_K": 5.7, "conductivity_by_axis_within_one_100_nm_grain_W_per_m_K": {"a": 6.5, "b": 6.5, "c": 4.3}, "frequency_below_which_heat_is_carried_in_100_nm_grains_cm-1": {"50%": 84, "90%": 284}, "percent_of_heat_by_the_lowest_three_branches_in_100_nm_grains": 45, "lattice_thermal_diffusivity_mm2_per_s": 3.5, "isochoric_heat_capacity_MJ_per_m3_K": 2.27, "heat_carriers": {"median_free_path_nm": 27, "median_speed_km_per_s": 2.5, "median_lifetime_ps": 11, "percent_of_heat_capacity_that_carries_half_the_heat": 2.4}, "frequency_below_which_heat_is_carried_cm-1": {"50%": 74, "90%": 254}, "percent_of_heat_by_frequency_cm-1": {"0 to 50": 20, "50 to 100": 53, "100 to 150": 9, "150 to 200": 7, "200 to 250": 2, "250 to 300": 4, "300 to 350": 3, "over 350": 3}, "percent_of_heat_by_branch": {"1": 14, "2": 18, "3": 23, "4": 7, "5": 8, "6": 4, "7 to 54": 26}, "modes_that_carry_the_most_heat": [{"branch": 3, "at": "q = (1/9, 0, 0)", "equivalent_wavevectors": 6, "frequency_cm-1": 51, "speed_km_per_s": 6.1, "lifetime_ps": 34, "percent_of_heat": 7.7}, {"branch": 3, "at": "q = (1/9, 0, 1/5)", "equivalent_wavevectors": 12, "frequency_cm-1": 61, "speed_km_per_s": 5.6, "lifetime_ps": 15, "percent_of_heat": 4.8}, {"branch": 2, "at": "q = (1/9, 0, 1/5)", "equivalent_wavevectors": 12, "frequency_cm-1": 30, "speed_km_per_s": 3.0, "lifetime_ps": 39, "percent_of_heat": 3.5}, {"branch": 1, "at": "q = (1/9, 0, 1/5)", "equivalent_wavevectors": 12, "frequency_cm-1": 29, "speed_km_per_s": 3.2, "lifetime_ps": 27, "percent_of_heat": 2.8}, {"branch": 3, "at": "q = (0, 0, 1/5)", "equivalent_wavevectors": 2, "frequency_cm-1": 33, "speed_km_per_s": 5.1, "lifetime_ps": 60, "percent_of_heat": 2.6}, {"branch": 5, "at": "q = (1/9, 0, 2/5)", "equivalent_wavevectors": 12, "frequency_cm-1": 79, "speed_km_per_s": 4.4, "lifetime_ps": 12, "percent_of_heat": 1.9}, {"branch": 2, "at": "q = (1/9, 0, 0)", "equivalent_wavevectors": 6, "frequency_cm-1": 28, "speed_km_per_s": 3.4, "lifetime_ps": 23, "percent_of_heat": 1.7}, {"branch": 5, "at": "q = (1/9, 1/9, 0)", "equivalent_wavevectors": 6, "frequency_cm-1": 86, "speed_km_per_s": 4.7, "lifetime_ps": 14, "percent_of_heat": 1.4}], "heat_capacity_weighted_anharmonic_linewidth_percent_of_frequency": 0.91, "cubic_forces_at_classical_thermal_displacements_percent_of_harmonic": 13, "four_phonon_percent_of_heat_carrying_phonons_scattering": 4, "tunnelling_percent_of_conductivity": 4}, "ground_state": {"method": "r²SCAN", "program": "dft", "energy_above_hull_meV_per_atom": 0, "magnetic_order": "none"}, "notes_on_the_results": {"notes": ["The conductivity would be 4% higher without four-phonon scattering, and 1% higher in the relaxation-time approximation.", "Our own correction for the longest sound waves, which phono3py's mesh samples poorly, gives 10% of the conductivity.", "The grains' walls are taken to scatter every phonon. The conductivity in grains includes 0.32 W/(m K) of tunnelling, which was calculated again with the walls' scattering added to the modes' widths. The values by axis within one grain include tunnelling.", "Tunnelling isn't calculated again for the mean values without four-phonon scattering and with one isotope of each element, but is held at 0.33 W/(m K).", "By the fitted force constants, the lowest optical mode at Γ is 80 cm⁻¹, moving the atoms mostly perpendicular to c, with 38% of its kinetic energy on Te, 33% on Rh and 29% on O; and the lowest mode of the waves that double the cell, at M, is 41 cm⁻¹, moving the atoms mostly perpendicular to c, with 49% of its kinetic energy on La, 23% on Te, 16% on O and 12% on Rh. A mode can be low because its atoms are heavy, so these shares needn't show which atom is held most loosely.", "A separate calculation of its harmonic spectrum, by frozen waves, found no imaginary mode at its own wavevectors."]}, "run_times": {"this_property": ["Drawing of randomly displaced supercells: 2 s on 4 vCPUs (AMD EPYC).", "r²SCAN single point, 76 runs: from 8 s (54 atoms, 2×2×2 k-mesh) to 33 s (90 atoms, 2×2×2 k-mesh) on 16 vCPUs, summing to 22 min.", "r²SCAN single point, 6 runs (54 atoms, 6 k-points): 21 to 26 s each on 4 vCPUs (AMD EPYC), summing to 2.4 min.", "r²SCAN DFPT permittivity and Born charges with their ground state (18 atoms, 75 k-points, further k-points of its own for the field's response): 13 s on 16 vCPUs (AMD EPYC).", "phono3py and FourPhonon, phonon Boltzmann transport with three-phonon scattering and randomly sampled four-phonon processes, after a fit of force constants to given forces (18 atoms, 405 three-phonon q-points): 3.5 min on 16 vCPUs (AMD EPYC).", "Together these used 7.1 vCPU-hours."]}}